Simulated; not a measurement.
{"formula": "MnZrO3", "space_group": "R-3", "property": "Bader charges", "method": {"name": "r²SCAN+U (U = 1.7 eV on Mn), with Bader's analysis of the density", "program": "our DFT code", "known_error": "In our tests on over 100 crystals, our DFT code's and VASP's mean charges of an element differed by 0.01 e in the median, and by about 0.3 e at most, in perchlorates, where our DFT code's match a calculation with all the electrons."}, "notes": ["A Bader charge is not an oxidation state: in a salt it's usually smaller, and in an alloy it also counts how the atoms share the space.", "Our own script averages the atoms' charges, and gives any maximum of the density on a bond between two like atoms of a non-metal or metalloid to those atoms.", "The remaining notes are on the crystal's structure and ground state.", "In our tests on oxides of divalent Mn or Ni, the gap in r²SCAN with a U was mostly too narrow, by up to 1.8 eV.", "r²SCAN+U can choose the wrong magnetic order, or give one to a crystal that really has none."], "caution": "The crystal's structure or ground state is in some doubt; see the notes after the results.", "structure": {"cell": {"a": 5.44, "c": 14.436}, "sites": [["Mn", "6c", 0, 0, 0.14], ["Zr", "6c", 0, 0, 0.3551], ["O", "18f", 0.0142, 0.3064, 0.2534]], "relaxed_in": "r²SCAN+U (U = 1.7 eV on Mn)", "starting_structure": "a calculated one from the Materials Project"}, "values": {"mean_charges_e": {"Mn": 1.56, "Zr": 2.61, "O": -1.39}, "mean_basin_volumes_Å3": {"Mn": 10.4, "Zr": 10.3, "O": 13.7}}, "ground_state": {"method": "r²SCAN+U", "program": "our DFT code", "energy_above_hull_meV_per_atom": 40, "magnetic_order": "antiferromagnetic"}, "notes_on_the_results": {"notes": ["The remaining notes are on the crystal's structure and ground state.", "Another structure of this formula, one from the Materials Project in space group R3c, lies 12 meV per atom below the crystal."]}, "run_times": {"this_property": ["Our DFT code, r²SCAN+U single point with Bader charges (10 atoms, 7×7×7 k-mesh, spin-polarised): 18 s on 16 vCPUs (AMD EPYC)."]}}